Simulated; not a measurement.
{"series": "Al in place of the oxide's cation in the middle of the oxide, for orthorhombic Hf₀.₅Zr₀.₅O₂ between electrodes, by the electrode", "what_changes": "the electrode", "about": "These values are gathered from the members' own records, and the series may have further members that aren't given here. A pair of members is compared in the methods that have both. The methods disagree on it if two put it in opposite orders, each by more than any stated margin, and it's otherwise too close to tell if one is within that margin. Signs are counted likewise. A percentage is null where the mean size is within the margin. Agreement between methods doesn't show that they're right.", "quantities": [{"quantity": "the formation energy at the electrode's Fermi level, with atoms from their elements, in eV", "methods_and_checks": ["Plane-wave PAW DFT, with waves that fade out about a cutoff of 510 eV and end at 561, a shifted 2×2×1 k-mesh and 0.2 eV of Gaussian smearing, extrapolated to none. The meta-GGA r²SCAN relaxed all the atoms, and so did the screened hybrid HSE06 for a defect that was put over 3.5 Å into the oxide. The other values, with the meta-GGA LAK's and the GGA PBEsol's, are single points on r²SCAN's structures. Each functional's last run had a search for lower electronic states, and a free spin unless a note says otherwise. A hybrid gives the oxide the widest gap of these, and is the least suited to the metal. Against 10 measured barriers for electrons, in stacks with stoichiometric interfaces, HSE06 was 1.34 eV off on average (42% of their size), mostly too low. That failed our check, as it did no better between like cases than predicting no change. Against 8 measured barriers for electrons, in stacks with oxidised interfaces, HSE06 was 0.80 eV off on average (25% of their size), mostly too low. That failed our check, as it did no better between like cases than predicting no change. A defect's shift of the barrier had the measured sign in 9 of 9 cases in HSE06, as a median over sites, though 7 of those medians were under 0.1 eV. No formation energy or size of a shift was checked. The members also differ in their sites' own bonding. Each stack has its own density, of 6 to 11 × 10¹³ defects per cm², and no energy is corrected to a lone defect."], "members": [{"member": "TiN(111) with 5.6 more O per nm², 7.8 Å from the electrode's outer plane at interface 1, in the orthorhombic Hf₀.₅Zr₀.₅O₂, where Hf234 had seven O", "note": "Its charge state is −1 in HSE06, LAK and r²SCAN. In LAK and r²SCAN the oxide's inner atoms hold a little charge at the Fermi level, in the tails of the electrode's states or in states of their own. The clean oxide has filled states of its own in its gap, 1.1 eV under the Fermi level in r²SCAN. With a free spin HSE06 makes a false magnet of this electrode (0.19 μB on its average atom), so its values here have no spin. The oxide's first layer at interface 1 is polarised the other way, which makes a head-to-head wall about 5 Å in, with an extra O atom. The Zr atoms at the head-to-head wall can trap electrons, which then count in the charge state of a defect beside them.", "HSE06": 1.11, "LAK": 0.92, "r²SCAN": 1.1}, {"member": "TiN(111), 7.7 Å from the electrode's outer plane at interface 2, in the orthorhombic Hf₀.₅Zr₀.₅O₂, where Hf261 had seven O", "note": "In LAK and r²SCAN the oxide's inner atoms hold a little charge at the Fermi level, in the tails of the electrode's states or in states of their own. With a free spin HSE06 makes a false magnet of this electrode (0.10 μB on its average atom), so its values here have no spin. In LAK and r²SCAN the spins of far atoms differ from the clean stack's, which adds noise to that energy.", "HSE06": 1.63, "LAK": 1.6, "r²SCAN": 1.67}, {"member": "W(001) with 6.0 more O per nm², 8.1 Å from the electrode's outer plane at interface 1, in the orthorhombic Hf₀.₅Zr₀.₅O₂, where Zr155 had seven O", "note": "Its charge state is −1 in HSE06, LAK and r²SCAN. ", "HSE06": 2.32, "LAK": 2.11, "r²SCAN": 2.22}, {"member": "W(001), 8.0 Å from the electrode's outer plane at interface 2, in the orthorhombic Hf₀.₅Zr₀.₅O₂, where Zr182 had seven O", "note": "Its charge state is −1 in HSE06, LAK and r²SCAN. At interface 2 the electrode has drawn O outwards, so that the oxide's outer layers there are rebuilt and have O vacancies of their own.", "HSE06": 1.88, "LAK": 1.75, "r²SCAN": 1.81}], "agreement": {"margin": 0.05, "all methods": {"on_each_member's_sign": {"agree": 4, "disagree": 0}, "on_each_pair's_order": {"agree": 6, "disagree": 0}}, "LAK against HSE06": {"on_each_member's_sign": {"agree": 4, "disagree": 0}, "on_each_pair's_order": {"agree": 6, "disagree": 0}, "mean_difference": -0.14, "mean_absolute_difference_as_percent_of_the_mean_size": 8.1, "mean_absolute_difference_in_changes_between_members_as_percent_of_their_mean_size": 15.5}, "r²SCAN against HSE06": {"on_each_member's_sign": {"agree": 4, "disagree": 0}, "on_each_pair's_order": {"agree": 6, "disagree": 0}, "mean_difference": -0.035, "mean_absolute_difference_as_percent_of_the_mean_size": 3.2, "mean_absolute_difference_in_changes_between_members_as_percent_of_their_mean_size": 12.4}}}]}